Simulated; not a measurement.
{"formula": "Cs6Au4H", "space_group": "P4/mnc", "property": "relaxed structure and formation energy", "method": {"name": "r²SCAN", "program": "our DFT code", "known_error": "On alloys and other crystals with few anions or none in our tests, it missed measured formation enthalpies by 0.05 eV per atom and volumes by 1.5% on average. Its competing phases and elements may have used any of our builds. Put on one zero, their energies agreed within 0.13 meV per atom in nine of ten, but about one magnetic run in fifty ended in another state."}, "notes": ["A learned potential took the relaxation's first steps, and DFT finished it. No distortion of lower symmetry was looked for, except any that an order of spins or orbitals brings, so the crystal may be unstable against one.", "The values with spin–orbit coupling rest on a further run, with no atom moved. All the others leave it out. In our tests on six compounds, our DFT code and VASP differed by 0.01 eV per atom on average in the coupling's effect on the formation energy.", "The hull is built from a list of measured and predicted phases of these elements, in the same method. Most of those were relaxed by a learned potential and then loosely by DFT, which in a few left the potential's cell as it was.", "In our tests the cohesive energies of 22 transition metals missed by 0.4 eV per atom on average, and a compound carries its elements' errors in proportion.", "The states at the Fermi level are averaged over about 0.1 eV.", "A label such as Cs1 counts that element's sites, in the structure's order.", "The formation energy is relative to bcc Cs, fcc Au and H₂ molecules.", "Our list of phases has no other structure of this formula, so none was compared."], "values": {"formation_energy_eV_per_atom": -0.314, "energy_above_hull_meV_per_atom": 8, "cohesive_energy_eV_per_atom": 2.14, "band_gap_eV": 0.0, "states_at_fermi_level_per_eV_per_atom": 0.52, "unenhanced_sommerfeld_coefficient_mJ_per_K2_per_mol_of_atoms": 1.22, "density_g_per_cm3": 5.85, "volume_Å3_per_atom": 40.9, "magnetic_order": "none", "formation_energy_with_spin_orbit_eV_per_atom": -0.282, "band_gap_with_spin_orbit_eV": 0.0, "states_at_fermi_level_with_spin_orbit_per_eV_per_atom": 0.53, "dimensions_of_bonding": 3, "is_polar": false, "nearest_neighbours_Å": {"Cs–H": 2.86, "Au–Au": 2.9}, "neighbours": {"Cs1": "1 H at 2.86 Å and 4 Au at 3.73 Å", "Cs2": "1 H at 3.14 Å and 6 Au (2 at 3.62, 2 at 3.85 and 2 at 3.93 Å)", "Au": "1 Au at 2.90 Å and 8 Cs at 3.62 to 3.93 Å", "H": "6 Cs (2 at 2.86 and 4 at 3.14 Å) [HCs₆ octahedron]"}, "lowest_mixture_of_other_formulas": [{"formula": "Cs5Au4", "space_group": "Pnma", "share_of_atoms": 0.818, "formation_energy_eV_per_atom": -0.335, "structure_is_by_analogy": true}, {"formula": "CsH", "space_group": "Fm-3m", "share_of_atoms": 0.182, "formation_energy_eV_per_atom": -0.26, "structure_is_from": "the Materials Project"}], "energy_above_that_mixture_meV_per_atom": 8}, "structure": {"cell": {"a": 9.203, "c": 10.624}, "sites": [["Cs", "4e", 0, 0, 0.2694], ["Cs", "8h", 0.144, 0.3096, 0], ["Au", "8g", 0.1114, 0.6114, 0.25], ["H", "2a", 0, 0, 0]], "relaxed_in": "r²SCAN", "before_relaxation": {"source": "a calculated one from the Alexandria database", "space_group": "P4/mnc", "cell": {"a": 9.329, "c": 10.76}, "sites": [["Cs", "4e", 0, 0, 0.268], ["Cs", "8h", 0.1432, 0.3104, 0], ["Au", "8g", 0.1125, 0.6125, 0.25], ["H", "2a", 0, 0, 0]]}}, "notes_on_the_results": {"notes": ["The relaxed crystal is itself among the listed phases, one from Alexandria.", "No lower state came from starting with parallel spins.", "Its Fermi level lies about 0.5 eV above a gap of about 1.5 eV, with 2 electrons between them for every 22 atoms."]}, "run_times": {"relaxation_and_ground_state": ["The learned potential PET-MAD, first guess at the structure, which DFT may not use (22 atoms): 16 s on 4 vCPUs (Intel Xeon).", "Our DFT code, r²SCAN single point, 2 runs (22 atoms): 30 s (36 k-points, light settings) and 47 s (3×3×3 k-mesh, spin-polarised) on 4 vCPUs (Intel Xeon).", "Our DFT code, r²SCAN single point, 2 runs (22 atoms, 36 k-points, spin-polarised, light settings): 12 to 33 s each on 16 vCPUs (Intel Xeon).", "Our DFT code, r²SCAN relaxation, 2 runs (22 atoms): 19 s (96 k-points, 2 steps) and 27 s (54 k-points, 6 steps) on 16 vCPUs (Intel Xeon).", "Our DFT code, r²SCAN single point with band energies (22 atoms, 54 k-points, bands at 54 k-points): 83 s on 16 vCPUs (Intel Xeon).", "Our DFT code, r²SCAN single point with density of states (22 atoms, 32 k-points, 256-point k-mesh for the density of states): 26 s on 16 vCPUs (Intel Xeon).", "Our DFT code, r²SCAN+SOC single point with density of states (22 atoms, 32 k-points, 256-point k-mesh for the density of states): 2.0 min on 16 vCPUs (Intel Xeon).", "Together these used 92 vCPU-minutes."]}}